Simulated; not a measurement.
{"formula": "RuP", "space_group": "Pnma", "property": "vacancy", "of": {"defect": "Ru vacancy", "charge": 0}, "method": {"name": "r²SCAN supercell, relaxed in a fixed cell", "program": "dft", "known_error": "In 25 pure metals the vacancy's energy was 0.3 eV from the measured one on average and up to 1.1 eV off; no alloy or metallic compound was checked, and of magnetic compounds only two oxides, whose O vacancies were 0.3 and 0.9 eV too high."}, "caution": "The crystal's structure or ground state is in some doubt; see the notes after the results.", "structure": {"cell": {"a": 5.527, "b": 3.187, "c": 6.121}, "sites": [["Ru", "4c", 0.0109, 0.25, 0.2068], ["P", "4c", 0.3101, 0.25, 0.9338]], "relaxed_in": "r²SCAN", "starting_structure": "a calculated one from the Materials Project"}, "values": {"formation_energy_with_its_atom_put_in_its_element_eV": null, "element_as": null, "change_of_net_moment_muB": null}, "ground_state": {"method": "r²SCAN", "program": "dft", "energy_above_hull_meV_per_atom": 0, "magnetic_order": "antiferromagnetic"}, "notes_on_the_results": {"notes": ["Its energy isn't settled. It changes the moments of atoms over 5.0 Å away by up to 0.3 μB, so the supercell has left the crystal's magnetic state. In a supercell of 64 atoms that repeats every 10.4 Å, the calculation gave 1.20 eV for the vacancy, against hcp Ru (space group P6_3/mmc). The cell's net moment changed by 2.17 μB. A lone vacancy's energy in this crystal may be very different, so nothing here counts as a value. A learned potential (PET-OMat) gave DFT its first guess.", "The remaining notes are on the crystal's structure and ground state.", "DFT often gives a metal weak moments that the real one lacks, so this one's may not be real."]}, "run_times": {"this_property": ["The learned potential PET-OMat, relaxations of a supercell with a vacancy (63 atoms, 1 defect position): 50 s on 16 vCPUs (AMD EPYC).", "r²SCAN relaxation in a fixed cell, 2 runs (3×3×3 k-mesh, spin-polarised): 4.7 min (64 atoms, 11 steps) and 6.6 min (63 atoms, 14 steps) on 16 vCPUs (AMD EPYC).", "r²SCAN single point, 3 runs (spin-polarised): from 21 s (8 atoms, 1,536 k-points) to 6.5 min (63 atoms, 192 k-points) on 16 vCPUs (AMD EPYC), summing to 8.2 min.", "r²SCAN single point (8 atoms, 216 k-points, spin-polarised): 18 s on 4 vCPUs (AMD EPYC).", "Together these used 5.4 vCPU-hours.", "Its runs, timed or not, include those on the perfect crystal, but not any shared ones behind its element's energy."]}}